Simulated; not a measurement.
{"formula": "K4Ge(P2S6)2", "space_group": "C2/c", "property": "the gap and the moments in HISS, a hybrid with two range separations", "method": {"name": "a middle-range hybrid, starting from the crystal as relaxed in r²SCAN+rVV10", "program": "dft", "run_in": "HISS", "in_general": "HISS has exact exchange only at middle range (Lucero et al., 2012). Spin–orbit coupling and zero-point motion are left out. Allowing for those, in our tests it usually beat HSE06 in main-group semiconductors above 1.5 eV (tetrahedral ones mostly within 0.3), copper and silver halides, and wide-gap ionic crystals, though there it stays too narrow. Narrower gaps were too wide, and transition-metal oxides' by up to 3 eV. The DFT code gives the levels and the moments, and our own scripts find the band edges among them.", "caveats": ["The authors of HISS fitted its three parameters partly to the band gaps of a small set of solids, and this crystal may have been among them."]}, "notes": ["The DFT code calculated the crystal as relaxed in r²SCAN+rVV10, with no atom moved, in HISS, which has exact exchange only at middle range, on PBE: at most 36%, where two electrons are 0.8 Å apart, and none where they meet or are far apart."], "values": {"band_gap_by_HISS_in_eV": 3.6, "excess_of_the_least_direct_gap_over_the_band_gap_by_HISS_in_eV": 0.07}, "structure": {"cell": {"a": 11.992, "b": 7.764, "c": 23.176, "beta": 99.81}, "sites": [["K", "8f", 0.0972, 0.0883, 0.1857], ["K", "8f", 0.1845, 0.4766, 0.545], ["Ge", "4e", 0, 0.541, 0.25], ["P", "8f", 0.0963, 0.2844, 0.8748], ["P", "8f", 0.1494, 0.437, 0.3839], ["S", "8f", 0.0409, 0.2999, 0.4199], ["S", "8f", 0.0678, 0.323, 0.6789], ["S", "8f", 0.0789, 0.2067, 0.9532], ["S", "8f", 0.1444, 0.3748, 0.2918], ["S", "8f", 0.1915, 0.1484, 0.8289], ["S", "8f", 0.1906, 0.0686, 0.5777]], "relaxed_in": "r²SCAN+rVV10", "starting_structure": "a measured one from the Crystallography Open Database"}, "notes_on_the_results": {"notes": ["Band gap (HISS): 3.60 eV, indirect, from the zone-boundary point k = (0.5, 0.5, −0.5) to a point near k = (0, 0.18, 0). The least direct gap is 3.68 eV, at Γ. r²SCAN+rVV10's own gap is 2.44 eV, from a point near k = (0.38, 0, −0.61) to a point near k = (0, 0.18, 0), and its least direct gap is 2.49 eV. Here k is in the reciprocal axes of the conventional cell."]}, "run_times": {"this_calculation": ["HISS single point with band energies (42 atoms, 9 k-points, bands at 7 k-points): 5.8 min on 32 vCPUs (AMD EPYC)."]}}